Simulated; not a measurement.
{"formula": "C12H9ClMnN8", "space_group": "P-1", "property": "effective masses", "method": {"name": "r²SCAN+rVV10 without spin–orbit coupling or phonons, as the bare bands' conductivity masses, averaged over each edge's carriers at 300 K", "program": "The DFT code and BoltzTraP2 26.3.1"}, "notes": ["A carrier's mass is the harmonic mean over directions.", "The distance to the next band is the least at one k-point, among the states within 0.1 eV of the edge.", "The moments are held in their order, which a real crystal may have lost at 300 K. Another order, even of nearly the same energy, can halve or double a heavy mass.", "Values are capped at 50 mₑ. A heavier mass is only rough, and the interpolation's noise can make it far too light.", "The remaining notes are on the crystal's structure and ground state.", "r²SCAN makes azides too stable beside N₂. So an azide can seem stable though the real one would release energy by giving off N₂.", "Without a U, the gap in r²SCAN+rVV10 of a compound with moments on an open d shell can be several times too narrow.", "r²SCAN+rVV10 can choose the wrong magnetic order, or give one to a crystal that really has none."], "caution": "Some of these results are doubtful; see the notes after them.", "structure": {"cell": {"a": 7.184, "b": 9.774, "c": 10.199, "alpha": 99.81, "beta": 91.33, "gamma": 104.46}, "sites": [["Mn", "2i", 0.2168, 0.1212, 0.4799], ["C", "2i", 0.0499, 0.3381, 0.1417], ["C", "2i", 0.0351, 0.2408, 0.2296], ["C", "2i", 0.078, 0.8999, 0.8087], ["C", "2i", 0.0495, 0.7062, 0.9827], ["C", "2i", 0.1729, 0.4086, 0.418], ["C", "2i", 0.1813, 0.939, 0.9315], ["C", "2i", 0.1677, 0.8448, 0.0206], ["C", "2i", 0.2711, 0.4499, 0.5501], ["C", "2i", 0.3072, 0.5911, 0.6179], ["C", "2i", 0.405, 0.3795, 0.7262], ["C", "2i", 0.3927, 0.6254, 0.7467], ["C", "2i", 0.4413, 0.5176, 0.8016], ["N", "2i", 0.0475, 0.8962, 0.4136], ["N", "2i", 0.1043, 0.7983, 0.3574], ["N", "2i", 0.1296, 0.2767, 0.3579], ["N", "2i", 0.1582, 0.7031, 0.3032], ["N", "2i", 0.3214, 0.3457, 0.603], ["N", "2i", 0.3815, 0.063, 0.629], ["N", "2i", 0.4133, 0.0807, 0.3317], ["N", "2i", 0.4836, 0.9909, 0.6468], ["H", "2i", 0.1403, 0.4467, 0.1695], ["H", "2i", 0.0883, 0.976, 0.7418], ["H", "2i", 0.0352, 0.6333, 0.0531], ["H", "2i", 0.1358, 0.4938, 0.3747], ["H", "2i", 0.2461, 0.8798, 0.1174], ["H", "2i", 0.269, 0.6718, 0.5694], ["H", "2i", 0.4438, 0.2926, 0.7642], ["H", "2i", 0.49, 0.4599, 0.0986], ["H", "2i", 0.4229, 0.7346, 0.8012], ["Cl", "2i", 0.3304, 0.1117, 0.975]], "relaxed_in": "r²SCAN+rVV10", "starting_structure": "a measured one from the Crystallography Open Database"}, "values": {"electron_mass_mₑ": 18, "electron_masses_by_direction_mₑ": {"at 11° from [111]": 9.0, "at 24° from [11−1]": 23, "at 18° from [1−11]": "over 50"}, "electron_density_of_states_mass_mₑ": 7.2, "effective_density_of_conduction_states_at_300_K_per_cm3": 4.8e+20, "distance_to_the_next_conduction_band_of_its_spin_eV": 0.05, "hole_mass_mₑ": "over 50", "hole_masses_by_direction_mₑ": {"at 4° from [110]": "over 50", "at 17° from [1−1−1]": "over 50", "at 15° from [101]": "over 50"}, "hole_density_of_states_mass_mₑ": 14, "effective_density_of_valence_states_at_300_K_per_cm3": 1.3e+21, "distance_to_the_next_valence_band_of_its_spin_eV": 0.23}, "ground_state": {"method": "r²SCAN+rVV10", "program": "dft", "energy_above_hull_meV_per_atom": 336, "magnetic_order": "antiferromagnetic"}, "notes_on_the_results": {"notes": ["Electrons: 9.03 mₑ at 11° from [111], 23.4 at 24° from [11−1] and 56 at 18° from [1−11], with a harmonic mean of 17.5. Their density-of-states mass, with all bands and valleys, is 7.15 mₑ. At the edge's own wavevector, the next band of its spin lies 0.14 eV higher. Among the states within 0.1 eV of the edge, that vertical distance falls to about 0.05 eV.", "Holes: 1100 mₑ at 4° from [110], 4500 at 17° from [1−1−1] and 9000 at 15° from [101], with a harmonic mean of 2300. Their density-of-states mass, with all bands and valleys, is 14.1 mₑ. At the edge's own wavevector, the next band of its spin lies 0.25 eV lower. Among the states within 0.1 eV of the edge, that vertical distance falls to about 0.23 eV.", "The gap of these bands, 0.72 eV, is well under HSE06's, 1.83, so their edges may be other states than the real ones, or have other shapes.", "The magnetic cell is twice as large as the crystal's primitive cell. That folds the bands, so the next band can be the same one, brought from another wavevector.", "The remaining notes are on the crystal's structure and ground state.", "Its volume ends 8% smaller than in the measured structure from which it began. The calculation leaves out thermal and zero-point expansion."], "on_the_method": {"known_error": "We have no test on magnets or on bands as narrow as its electrons' and holes', whose masses depend strongly on the functional, and whose real carriers often hop as small polarons."}}, "run_times": {"this_property": ["r²SCAN+rVV10 single point with band energies, 5 runs (124 atoms, 36 k-points, spin-polarised): from 72 s (bands at 1 k-point) to 14 min (bands at 320 k-points) on 16 vCPUs (AMD EPYC), summing to 37 min.", "BoltzTraP2, band interpolation and Boltzmann transport (124 atoms, 16 bands, 150 irreducible k-points): 4 s on 4 vCPUs (AMD EPYC).", "Together these used 9.8 vCPU-hours."]}}